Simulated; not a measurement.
{"formula": "La3Pt2Au3", "space_group": "Cmcm", "property": "optical response and colour of a metal", "method": {"name": "r²SCAN", "program": "dft", "known_error": "In our tests on 21 metals, its reflectance near 633 nm missed the measured one by 4 percentage points in the median, but by 19 to 28 in copper, TiN and AuAl₂, and in an earlier test by 38 in VN."}, "notes": ["The spectrum is that of independent particles, without local fields or spin–orbit coupling. The free electrons' damping isn't calculated, but taken as 0.1 eV. The transitions between bands are smeared by 0.1 eV, and their lifetimes, which would smooth peaks and dips, are left out.", "A reflectance is a flat surface's at normal incidence, and the colour is that of its mirror reflection in daylight. They and ε are means over polarisations. The film is free-standing and has that mean ε, and the sunlight is AM1.5G. The sphere is far smaller than the wavelength, and a value for a range is a mean over photon energy. The dip is the lowest clear local minimum from 390 to 750 nm, and its place is only rough.", "r²SCAN puts the filled d bands of Au too high, so any transitions from them begin too low, in a true metal by some tenths of an eV. r²SCAN misplaces the f levels of La, so the transitions from or to them are unreliable.", "The lowest plasmon is taken as the first energy at which ε₁ rises through zero with an ε₂ under 2, or under 5 if that zero is sharp. The strongest peak of energy loss can lie far higher. Over 8 eV ε₁ often grazes zero, so the plasmon can be many eV wide, and another zero could have counted. Its energy hasn't been tested against measurement."], "structure": {"cell": {"a": 4.164, "b": 10.723, "c": 17.329}, "sites": [["La", "4c", 0, 0.1618, 0.25], ["La", "8f", 0, 0.4227, 0.102], ["Pt", "8f", 0, 0.2825, 0.623], ["Au", "4c", 0, 0.8841, 0.25], ["Au", "8f", 0, 0.1263, 0.0326]], "relaxed_in": "r²SCAN", "starting_structure": "a calculated one from the Alexandria database"}, "values": {"unscreened_plasma_energy_of_free_electrons_eV": 2.87, "least_unscreened_plasma_energy_over_polarisations_eV": 1.85, "polarisation_of_plasmon_and_onset": "along a", "lowest_plasmon_eV": 11.7, "interband_onset_eV": null, "reflectance_percent": {"450 nm": 44, "550 nm": 43, "633 nm": 45, "650 nm": 46}, "permittivity_at_633_nm": {"ε1": 0.81, "ε2": 12}, "dip_in_reflectance": {"wavelength_nm": 510, "reflectance_percent": 40}, "interband_ε2": {"0.5 eV": 73, "0.75 eV": 54, "1 eV": 29, "1.25 eV": 22, "1.5 eV": 18, "2 eV": 12, "3 eV": 12, "5 eV": 7.4}, "colour_CIELAB": {"L*": 71, "a*": 4, "b*": -1, "C*": 4}, "sunlight_absorbed_by_an_opaque_piece_percent": 46, "daylight_through_a_10_nm_film_percent": 35, "width_of_hyperbolic_range_eV": 0.0, "absorption_of_a_small_sphere_in_water_um2_per_um3": {"400 to 700 nm": 17, "700 to 1350 nm": 7.3}, "mean_interband_ε2_from_800_to_2500_nm": 37}, "ground_state": {"method": "r²SCAN", "program": "dft", "energy_above_hull_meV_per_atom": 15, "magnetic_order": "none"}, "notes_on_the_results": {"notes": ["The free electrons' plasma energy is 2.87 eV (3.6 along a, 1.8 along b and 2.9 along c). The plasmon is given for light polarised along a, where the crystal conducts best. That polarisation's ε₁ first rises through zero at 1.93 eV, but with an ε₂ of 13 that is too damped to count as a plasmon. The lowest zero that is sharp, or has little loss, is the plasmon at 11.70 eV.", "For light polarised along a, the ε₂ of the transitions between bands is already over 1 at 0.3 eV, the lowest energy that is looked at, so no onset is given. A clear window, in which it stays under 1 just above the plasmon, is looked for only where the plasmon lies under 5 eV.", "At 633 nm, by axis, ε is 0.45 + 13i along a, −0.19 + 12i along b and 2.2 + 12i along c. Depending on the polarisation, it reflects 46% along a, 45% along b and 43% along c, a contrast of 3 points.", "The absorption of a small sphere of it in water has no strong, clear peak between 0.5 and 5 eV, but rises to 64 μm² per μm³ by 5 eV. The sphere's plasmon needs ε₁ near −3.5 and a small ε₂.", "From 2.80 eV to 5.28 eV, ε₁ is negative for one polarisation and positive for another, and that is the widest of several such stretches. But to count as hyperbolic it has to be larger in size than ε₂ in both, and no such range is 0.05 eV wide. Within that stretch it comes nearest at 3.60 eV, where ε is −2.3 + 11i along a, 3.0 + 14i along b and −1.1 + 11i along c."]}, "run_times": {"this_property": ["r²SCAN single point with independent-particle optics (16 atoms, 192 k-points, 96-point k-mesh for the optics, 329 bands, k·p interpolation between the k-points): 2.0 min on 16 vCPUs (AMD EPYC)."]}}